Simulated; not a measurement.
{"formula": "SnP2O3Cl8", "space_group": "P-1", "property": "orbital make-up of the electronic states", "method": {"name": "r²SCAN+rVV10, with Löwdin's projections of the states", "program": "our DFT code", "known_error": "In our tests on 61 crystals, our DFT code and VASP agreed within 0.05 eV on a centre and 1 point on a share nine times in ten, but another choice of orbitals often changes a share by 10 to 60% of itself, and typically moves a centre by 0.1 eV, or by 0.3 for an early metal's d and 0.7 for a metal's p."}, "notes": ["Our DFT code projects the states on free atoms' orbitals, made orthogonal by Löwdin's method, and our own script averages over energy, so counts and shares are approximate.", "A shell's centre is the mean energy of the middle 80% of its filled states, over all its element's atoms, and its marks are the means around their 10% and 90% points. Its count includes its share of the bonds, so a formally empty shell has one too.", "What a shell has below the lowest energy that is counted, as in the 2s bands of N, O and F, is left out, so its count can be short.", "Energies are from the valence-band top, and states are counted down to −12 eV, or −17 for Sn 5s. A shell may have gaps between its marks, so its centre is a mean and needn't be a level. Weight in a distant band can pull a mark far out, and the centre too.", "The shares of the highest filled and the lowest empty state are means over any states that are degenerate with them. Those within 0.3 eV can differ, since a flatter band nearby can outweigh that state.", "The rest of the states lies in shells that aren't named, such as most elements' outer s, or in no orbital, as between the atoms.", "These states are calculated without spin–orbit coupling, which would split Sn 5p.", "The remaining notes are on the crystal's structure and ground state.", "In a crystal of molecules, the gap in r²SCAN+rVV10 was typically 35 to 45% narrower than by G₀W₀ in our tests."], "values": {"filled_shells": {"Sn 5s": {"electrons_per_atom": 0.9, "centre_eV": -7.93, "lower_mark_eV": -13.9, "upper_mark_eV": -4.1}, "Sn 5p": {"electrons_per_atom": 1.0, "centre_eV": -3.91, "lower_mark_eV": -7.9, "upper_mark_eV": -1.3}, "P 3p": {"electrons_per_atom": 1.3, "centre_eV": -5.76, "lower_mark_eV": -6.6, "upper_mark_eV": -3.9}, "O 2p": {"electrons_per_atom": 5.0, "centre_eV": -3.49, "lower_mark_eV": -7.2, "upper_mark_eV": -1.2}, "Cl 3p": {"electrons_per_atom": 5.3, "centre_eV": -1.99, "lower_mark_eV": -5.2, "upper_mark_eV": -0.3}}, "shares_within_0.3_eV_of_the_valence_band_top_percent": {"Cl 3p": 97, "O 2p": 2, "the rest": 1}, "shares_within_0.3_eV_of_the_conduction_band_bottom_percent": {"Cl 3p": 39, "Sn 5s": 30, "O 2p": 3, "P 3p": 2, "the rest": 26}, "shares_of_the_highest_filled_state_percent": {"Cl 3p": 97, "O 2p": 2, "the rest": 1}, "shares_of_the_lowest_empty_state_percent": {"Cl 3p": 37, "Sn 5s": 31, "O 2p": 3, "P 3p": 1, "the rest": 28}}, "structure": {"cell": {"a": 8.445, "b": 8.792, "c": 10.476, "alpha": 69.9, "beta": 71.09, "gamma": 65.11}, "sites": [["Sn", "2i", 0.094, 0.2085, 0.2598], ["P", "2i", 0.2148, 0.7865, 0.4349], ["P", "2i", 0.2256, 0.8065, 0.8731], ["O", "2i", 0.0528, 0.8094, 0.8639], ["O", "2i", 0.1394, 0.8033, 0.5824], ["O", "2i", 0.1458, 0.9378, 0.3201], ["Cl", "2i", 0.0422, 0.4882, 0.7988], ["Cl", "2i", 0.1826, 0.5865, 0.4114], ["Cl", "2i", 0.2189, 0.7965, 0.0651], ["Cl", "2i", 0.2528, 0.1777, 0.4222], ["Cl", "2i", 0.2777, 0.0156, 0.7572], ["Cl", "2i", 0.3359, 0.1735, 0.0687], ["Cl", "2i", 0.4293, 0.6064, 0.8195], ["Cl", "2i", 0.4795, 0.7194, 0.4017]], "relaxed_in": "r²SCAN+rVV10", "starting_structure": "a measured one from the Crystallography Open Database"}, "ground_state": {"method": "r²SCAN+rVV10", "program": "our DFT code", "energy_above_hull_meV_per_atom": 0, "magnetic_order": "none"}, "run_times": {"this_property": ["Our DFT code, r²SCAN+rVV10 single point with density of states (28 atoms, 48 k-points, 336-point k-mesh for the density of states): 93 s on 16 vCPUs (AMD EPYC)."]}}